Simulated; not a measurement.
{"step": "Ta(N(CH3)2)3(NH3)* → Ta(N(CH3)2)2(NH3)* + N(CH3)2*", "face": "ε-TaN(10-11)", "about": "Part of a network of reactions for the thermal atomic layer deposition of TaN on itself. The slab was cut from the crystal at rev-vdW-DF2's lattice (a = 5.210, c = 2.913 Å), and is 9.2 Å thick, with its lowest 58% of atoms held and N outermost. In rev-vdW-DF2 it had the lowest surface energy of 12 endings with the film's own formula, of 4 low-index faces that aren't polar, each in its smallest cell. In rev-vdW-DF2's tests of this slab with Cl, CO and an adatom, a finer k-mesh than the energies' moved an energy of adsorption by up to 0.02 eV (0.7%), a wider cell (where the site was the same) by 0.006 eV (0.3%), and more held layers by 0.03 eV (1.1%), where the percentages are of those energies' mean size. Vibrations are taken on a rigid slab, so by the reduced mass the stretch of a bond to one of its N, other than H's, can be a quarter or more too low. The film is taken to be this form of the crystal, though it may grow in another, or be amorphous.", "method": "Plane-wave PAW DFT in our DFT code. rev-vdW-DF2 made the structures and vibrations, from starts that learned potentials proposed, and r²SCAN+rVV10, optB88-vdW and RPBE are single points on those structures. optB88-vdW is close kin to rev-vdW-DF2, so their agreement shows little, and RPBE has no dispersion, so it binds large fragments too weakly. A star marks what is adsorbed. Each fragment is alone in its cell on a clean face, where a film that grows is crowded and rough. Energies are electronic, with no zero-point energy unless they say so. The slab is Ta84N84, with its lowest 98 atoms held, in a cell of 1.96 nm² by 27.5 Å, with a dipole correction. Its k-mesh is 2×2 shifted for structures and 2×2 shifted for energies, which are extrapolated from a Gaussian smearing of 0.2 eV. Each energy had a search for lower electronic states. rev-vdW-DF2's also tested for a magnet, and the other methods have spin only where it found one. Wavenumbers are with the slab held still, so by the reduced mass the stretch of a bond to one of its atoms is too low, by up to about half where that atom is much the lighter. Reactants and products are each at their lowest found, and apart, from runs that aren't among those timed here. Atoms count as bonded within 1.22 times the sum of their covalent radii plus 0.1 Å, and hollows of different stacking aren't told apart.", "search": "The learned potential PET-MAD began 18 scans and 40 guesses with the bonds half made, and refined the lowest, which it also tried at 24 other places. Another learned potential climbed from 32 copies of the lowest tops. DFT tried 4 of the lowest paths, and a lower one may exist. Moves between sites and conformers are taken to be faster than the step. One calculator jumped between all these structures, which is the likely cause of any warning on its trajectory's energy.", "known_errors": ["Against 15 barriers of small molecules on Ru, Rh, Ir and NiAl, derived from measurements (three are those of functionals that match molecular beams, one of them RPBE), the mean absolute error was 0.41 eV (46% of the mean size) in rev-vdW-DF2, 0.50 (55%) in r²SCAN+rVV10, 0.35 (39%) in optB88-vdW and 0.16 (18%) in RPBE. On average rev-vdW-DF2 put the 7 from the gas 0.56 eV (77%) too low, the 5 splittings on the surface 0.29 eV (31%) too low and the 3 recombinations 0.28 eV (22%) too high. In rev-vdW-DF2, 29 differences between them of over 0.2 eV (0.87 on average) were 58% off, and 86% had the right sign. So rev-vdW-DF2 missed our pass mark (0.2 eV and 25%, with differences under 50% off and 85% right in sign). RPBE met it. Trends between faces are barely tested. No measured case had a halogen, a precursor or a large ligand, or was on Mo or a silicide.", "In all 26 whole reactions that were checked against tabulated enthalpies (of metal halides, carbonyls and RuO₄), all four methods put the way from the gaseous precursor to the film too far uphill, by a mean 1.6 to 1.9 eV a molecule (47% to 57% of the mean size). Their spread doesn't show this error, and how it's shared among the steps is unknown.", "A random 162 steps were searched again on PET-MAD alone, about three times as hard and from another seed. In rev-vdW-DF2 its top was over 0.1 eV lower (about 14% of a typical barrier) in 24, and that much higher in 11. Only 10 of the lower ones were converged saddles that lead to the products, and those were at most 0.5 eV lower.", "As a test of the program alone, VASP made r²SCAN+rVV10 single points on the same structures for 1099 steps of smaller fragments without spin. Its barriers differed from our DFT code's by a mean 0.004 eV (0.6% of their mean size), and by at most 0.03."], "outcome": "The top is a saddle that was converged on DFT's forces, with a negative curvature along its mode. DFT relaxations from its two sides gave the structures before and after it. Those could stop at 0.05 eV/Å, so either may be a shelf and no true minimum.", "top_above_the_reactants_eV": {"rev-vdW-DF2": 0.44, "r²SCAN+rVV10": 0.44, "optB88-vdW": 0.42, "RPBE": 0.38, "range": "0.06 eV, 14% of their mean size (0.02 eV without RPBE)"}, "reaction_energy_eV": {"rev-vdW-DF2": -1.01, "r²SCAN+rVV10": -1.05, "optB88-vdW": -0.98, "RPBE": -1.02, "range": "0.07 eV, 7% of their mean size (0.07 eV without RPBE)", "signs": "agree"}, "rates": {"about": "By transition-state theory, at kT/h over the highest in free energy of the top and the two sides, with no tunnelling, diffusion or count of equivalent paths. Where two fragments meet, a constant is per site, and is to be multiplied by both coverages. The adsorbate's atoms vibrate harmonically on a rigid slab, with imaginary modes and those under 50 cm⁻¹ raised to that, which understates the entropy of what is loosely bound.", "°C": [200, 300, 400], "forward": {"rev-vdW-DF2_zero_point_change_to_the_top_eV": -0.04, "rev-vdW-DF2_prefactor_over_the_top_at_300_°C_per_s": "7.4e+12", "log10_rate_constant_per_s": {"rev-vdW-DF2": [8.6, 9.4, 9.9], "r²SCAN+rVV10": [8.5, 9.3, 9.9], "optB88-vdW": [8.8, 9.6, 10.1], "RPBE": [9.2, 9.9, 10.4], "range": [0.7, 0.6, 0.5], "range_without_RPBE": [0.3, 0.3, 0.2]}}, "backward": {"rev-vdW-DF2_zero_point_change_to_the_top_eV": 0.05, "rev-vdW-DF2_prefactor_over_the_top_at_300_°C_per_s": "1.3e+12", "log10_rate_constant_per_s": {"rev-vdW-DF2": [-3.8, -1.1, 0.9], "r²SCAN+rVV10": [-4.4, -1.5, 0.5], "optB88-vdW": [-3.3, -0.6, 1.2], "RPBE": [-3.3, -0.7, 1.2], "range": [1.1, 0.9, 0.7], "range_without_RPBE": [1.1, 0.9, 0.7]}}}, "in_rev-vdW-DF2": {"apart": {"Ta(N(CH3)2)3(NH3)*": "Ta to 1 N and 4 Ta; N to 1 Ta (×2)", "Ta(N(CH3)2)2(NH3)*": "Ta to 1 N and 4 Ta; N to 1 Ta (×2)", "N(CH3)2*": "N to 1 Ta"}, "along_the_path": {"before": {"eV_against_the_top_on_the_structures_mesh": -0.25, "parting_Ta1–N6_Å": 2.36, "bonded": "Ta to 4 Ta; N to 1 Ta (×2)"}, "top": {"eV_against_the_top_on_the_structures_mesh": 0.0, "parting_Ta1–N6_Å": 3.01, "bonded": "Ta to 1 N and 4 Ta; N to 1 Ta (×2)"}, "after": {"eV_against_the_top_on_the_structures_mesh": -0.56, "parting_Ta1–N6_Å": 4.12, "bonded": "Ta to 1 N and 4 Ta; N to 2 Ta; N to 1 Ta"}}, "at_the_top": {"bonds_to_the_slab_Å": {"Ta1–N(s)": [2.46], "Ta1–Ta(s)": [2.92, 3.06, 3.08, 3.12], "N6–Ta(s)": [2.07], "N15–Ta(s)": [2.19]}, "own_bonds_Å": {"C2–N6": 1.46, "N6–C7": 1.46, "Ta1–N15": 2.26, "C11–N15": 1.49, "N15–C16": 1.48, "Ta1–C20": 2.71, "Ta1–N24": 1.99, "C20–N24": 1.46, "N24–C25": 1.45, "Ta1–N29": 2.31}, "bader_charge_e": -0.13, "bader_charges_e": {"Ta1": 1.34, "C2": 0.33, "N6": -1.16, "C7": 0.32, "C11": 0.29, "N15": -1.16, "C16": 0.31, "C20": 0.3, "N24": -1.11, "C25": 0.34, "N29": -1.1}, "work_function_eV": {"clean": 4.27, "with_it": 3.3}, "d_band_centre_of_the_bonded_atoms_when_clean_eV": 0.9, "largest_move_of_a_slab_atom_Å": 0.22, "wavenumbers_cm-1": "63i 60 70 78 94 98 119 137 152 164 174 183 194 203 219 224 234 244 247 258 274 288 297 300 309 317 344 355 363 379 474 511 512 518 596 661 879 895 923 998 1023 1034 1048 1063 1073 1092 1101 1107 1115 1128 1135 1192 1204 1211 1229 1373 1378 1382 1387 1394 1404 1411 1415 1426 1428 1431 1432 1438 1443 1446 1452 1457 1465 1555 1578 2852 2854 2866 2869 2872 2892 2900 2904 2911 2920 2931 2939 2946 2989 3039 3043 3049 3054 3163 3362 3436", "structure_Å": "Ta1 0.00 0.00 1.38; C2 1.14 -3.54 2.21; H3 1.80 -4.43 2.18; H4 0.92 -3.34 3.27; H5 0.22 -3.80 1.68; N6 1.80 -2.40 1.58; C7 2.95 -2.00 2.39; H8 3.40 -1.06 2.01; H9 2.67 -1.86 3.45; H10 3.75 -2.77 2.36; C11 -2.93 0.81 2.28; H12 -3.76 1.53 2.24; H13 -2.78 0.52 3.34; H14 -3.19 -0.08 1.69; N15 -1.70 1.45 1.75; C16 -1.45 2.61 2.63; H17 -0.67 3.27 2.22; H18 -1.19 2.28 3.65; H19 -2.36 3.23 2.70; C20 -0.07 -0.88 3.93; H21 0.33 -1.78 4.44; H22 -0.69 -0.33 4.66; H23 0.81 -0.25 3.71; N24 -0.83 -1.21 2.73; C25 -1.92 -2.12 3.04; H26 -2.56 -1.71 3.84; H27 -1.52 -3.09 3.39; H28 -2.54 -2.29 2.15; N29 1.36 1.70 2.13; H30 1.04 2.35 2.86; H31 1.57 2.25 1.27; H32 2.27 1.30 2.40; Ta(s) 0.82 0.85 -1.30; Ta(s) -1.57 -1.51 -0.77; Ta(s) -1.80 1.74 -0.42; Ta(s) 1.67 -1.92 -0.42; N(s) 2.12 0.01 0.13"}}, "notes": ["Whatever has over nine atoms other than H is in a wider cell than the rest. Each energy is taken against its own cell's clean slab."], "run_times": ["a search for a fragment's poses with the learned potential PET-MAD (200 atoms): 2,760 s on 16 vCPUs (Intel Xeon).", "a search for a step's saddles with the learned potential PET-MAD (200 atoms): 3,142 s on 16 vCPUs (Intel Xeon).", "rev-vdW-DF2 search for a saddle and its ends in our DFT code, with the learned potential PET-MAD choosing the steps, 2 runs (200 atoms): 4,942 to 16,542 s each on 16 vCPUs (AMD EPYC, Intel Xeon).", "rev-vdW-DF2 relaxation of a slab in our DFT code (168 atoms): 202 s on 16 vCPUs (Intel Xeon).", "a run of our DFT code that needed more memory, 2 runs (168 to 200 atoms): 312 to 660 s each on 16 vCPUs (AMD EPYC, Intel Xeon).", "rev-vdW-DF2 single point on a slab in our DFT code, with a search for lower electronic states, 2 runs (168 to 200 atoms): 655 to 890 s each on 32 vCPUs (AMD EPYC).", "r²SCAN+rVV10 single point on a slab in our DFT code, with a search for lower electronic states, 2 runs (168 to 200 atoms): 612 to 1,000 s each on 16 vCPUs (AMD EPYC, Intel Xeon).", "optB88-vdW single point on a slab in our DFT code, with a search for lower electronic states, 2 runs (168 to 200 atoms): 496 to 515 s each on 16 vCPUs (Intel Xeon).", "RPBE single point on a slab in our DFT code, with a search for lower electronic states, 2 runs (168 to 200 atoms): 374 to 431 s each on 16 vCPUs (Intel Xeon).", "rev-vdW-DF2 single point on a slab in our DFT code, with a search for lower electronic states (168 atoms): 192 s on 16 vCPUs (AMD EPYC).", "searches for saddles and their ends with a learned potential, and not DFT (200 atoms): 68 s on one shared H100.", "rev-vdW-DF2 force constants of an adsorbate by finite differences in our DFT code, 6 runs (200 atoms): 3,258 to 8,275 s each on 16 vCPUs (AMD EPYC, Intel Xeon)."]}